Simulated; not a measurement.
{"what": "the Si 2p and O 1s XPS lines at a defect", "defect": "a vacancy of O", "place": "3.6 Å into the amorphous SiO₂ from interface 1, the Ga face, (0001), of GaN under SiO₂", "stack": "SiO₂ on the polar faces of GaN", "series": ["XPS lines: the O vacancy in a stack of SiO₂ on the polar faces of GaN, by its depth at interface 1, the Ga face, (0001), of GaN under SiO₂"], "model": "The clean cell has 266 atoms and is 11.5 × 11.5 Å in the plane. It repeats 12 Å of GaN and 13 Å of amorphous SiO₂, with no vacuum. In the plane the GaN has r²SCAN's lattice constant (a = 3.184 Å). The film is one small, fully bonded network of about 2.3 g/cm³, which stands in for the glass. Interface 1 has 12 Ga–O bonds to the film. Interface 2 has seven N–Si and four N–Ga bonds to the film, with four Ga atoms in the film beside it. Both faces' bonding was chosen by counting electrons, to fill every bond and to offset the crystal's polarisation. The cell has one threefold Ga atom and three threefold O atoms. The cell is one of 48 networks that were annealed by switching bonds under a model of springs, with six H atoms on chosen sorts of site. The learned potential PET-MAD relaxed the lowest, and r²SCAN chose among eight for a low energy, a clean gap, a small field in the channel and a usual density. The cell was aged until 47 anneals and pushes with PET-MAD proposed nothing that r²SCAN put 0.01 eV lower. r²SCAN then relaxed its atoms and its period. A real interface has many local structures, and this is only one.", "method": "XPS binding energies by ΔSCF in VASP 6.6.1, with plane waves to 420 eV and PAW potentials, in the screened hybrid HSE06, the meta-GGA r²SCAN and the GGA PBEsol, each self-consistent. A binding energy is the total energy with one core electron taken from one atom, less the ground state's, with the atoms held. The valence electrons relax about the hole. The hole is spherical and has no spin, and the other core electrons are frozen, so there are no multiplets, spin–orbit splittings, satellites or widths. The structures were relaxed beforehand in our DFT code's HSE06. The runs have the one k-point (¼, ¼, ¼). The electron leaves the cell, and the hole's periodic images are removed by this study's own solution of Komsa and Pasquarello's model, with the layers' calculated optical permittivities. That leaves a lone hole at its nearest interface, with the thick layer on each side going on for ever, and with any layer of under 8.5 Å between them as it is. No layer has free carriers. The defect has the lowest form that a search found near its site, from starts that were built by rule or proposed by learned potentials. It's named as it was built, and its bonds show what it became. Only a few of the added and near atoms have a hole. Most near ones were picked for a bond to an added atom or for the largest change of their potential in our DFT code, so they aren't typical. Each charge has the spin that a search for lower electronic states found in our DFT code, and keeps it with the hole. Of the charges that stayed at the defect, those given are up to three that HSE06 has lowest as the Fermi level crosses the gap of GaN, with the one at its top, and the neutral one of a bare O vacancy. None under −4 was tried, and those over +4 only for some impurities and added protons. The defect's own images are removed by that model too, with static permittivities, and its cell is lined up with the clean stack at the far atoms. The PAW files are Ga_d, H, N, O and Si_GW. VASP's warning from BRMIX comes once, as a charged cell's run starts from neutral atoms' densities, and is harmless there. Where mixing didn't settle, a run went on by direct minimisation, and any error from FEXCP is that first try's.", "known_errors": "Against measurements, this study's HSE06 values (r²SCAN's at metals) were off on average by 0.32 eV (28.4%) in 55 shifts of atoms at interfaces or defects (with the right sign in 50 of the 51 of 0.3 eV or more), 0.33 eV (12.1%) in 16 shifts between layers (with the right sign in 16 of the 16 of 0.3 eV or more) and 0.42 eV (42% of a typical shift of 1 eV) in 38 lines counted from another element's or from a metal's Fermi level. Our marks are 25% with nine right signs in ten for each of the first two groups, and 0.5 eV for the third. By those, the first misses. Without GeO₂'s values, whose miss led us to change Ge's PAW file, the first group was 0.29 eV (26.6%) off, and the first misses. 49 more measured values have no calculated one. A measured peak's assignment to a bonding is itself often inferred, and some were measured on another shell, as Ga's and Ge's 3d. Of the shifts in the first two groups, Si's 36 were 0.20 eV (10.8%) off; O's 12 were 0.50 eV (32.1%) off. As a test of the frozen core, HSE06's shifts between gas molecules were set against all-electron ΔSCF in PySCF: Si 2p was, on average over 5 shifts, 0.26 eV (12%) too large; O 1s was, on average over 15 shifts, 0.02 eV (1%) off. In r²SCAN, a cell of twice the area moved six shifts in three clean stacks by up to 0.04 eV (4% of a shift of 1 eV), and a 4 × 4 mesh of k-points by up to 0.01. A shift between two layers includes this model's interface dipole. Its error can only be judged from the band offsets, which have the functional's own error too. In our DFT code's HSE06 its barrier for holes from GaN into amorphous SiO₂, at its (0001) face, is 1.16 eV (53%) under the median of 4 laboratories' measurements, which span 1.4 eV. In our DFT code's HSE06 its barrier for holes from GaN into amorphous SiO₂, at its (000-1) face, is 1.60 eV (60%) under the median of 2 laboratories' measurements, which span 1.1 eV. Over this study's defects the size checks average 0.02, 0.03 and 0.07 eV at charges 0, ±1 and ±2 (about 9, 3 and 6% of the initial-state changes), though far-reaching forms have none. At ±3 and ±4, where few have one, the correction for the defect's images averages 0.4 eV (25%). No higher charge has one, so those are the least sure. ", "notes": ["With the defect in charge +2, Si180 lies 1.5 Å from its own site in the clean stack."], "conventions": "A shift is positive where the binding energy is higher, and counts from a layer's mean line in the clean stack: Si 2p and O 1s from that of the amorphous SiO₂. A mean line is that of the layer's regular inner atoms, with their mean initial state and the mean screening of up to three of them. A shift's initial-state part is that of the core's Kohn–Sham level in the ground state, and its final-state part is the rest, which comes from how the hole is screened. Each binding energy is calculated as a difference from the same line in a gas, and put on an absolute scale by the measured Si 2p at 107.3 eV in SiH₄ (as given in Ozaki, arXiv:1607.05544, 2016) and O 1s at 539.9 eV in H₂O (as given in Huang, J. Chem. Theory Comput., 20, 7990, 2024). A shift uses no measured value. The valence edge of GaN is its bulk's, at the layer's middle in the clean stack, in each functional's own bands, and a crystal's includes spin–orbit coupling. Its distance from this cell's last filled level is our DFT code's, with r²SCAN's for PBEsol. A measurement from the Fermi level is higher by that level's height over the edge. An IAO charge is an atom's charge in our DFT code's intrinsic atomic orbitals, in HSE06, without the hole. Atoms keep their numbers in the clean stack. A depth counts from the plane that divides two layers, which an interface's own atoms can lie on either side of. Interface 1 is the Ga face, (0001), of GaN under SiO₂. Interface 2 is the N face, (000-1), of GaN under SiO₂. Added atoms follow the last. A change is an atom's binding energy with the defect, less its own in the clean stack. Places in Å count from the defect's centre, with z across the layers. A size check is what a cell of twice the area, relaxed again, would add to a line's initial-state part, going by the potential at that atom in our DFT code's HSE06. The values don't include it.", "mean_lines_of_the_clean_stack": [{"line": "Si 2p", "layer": "amorphous SiO₂", "inner_atoms": 19, "of_which_a_hole_counts_in_the_mean": 3, "shift_eV": "the zero", "Si 2p binding energy from the valence edge of GaN, eV": {"HSE06": 100.65, "r²SCAN": 101.21, "PBEsol": 101.28}, "standard_deviation_of_their_initial_state_shifts_in_PBEsol_eV": 0.14, "slope_of_the_layer's_initial_state_shifts_along_z_in_PBEsol_eV_per_nm": 0.08, "part of the line that is screening by the other layers, in the continuum model, eV": -0.13}, {"line": "O 1s", "layer": "amorphous SiO₂", "inner_atoms": 36, "of_which_a_hole_counts_in_the_mean": 3, "shift_eV": "the zero", "O 1s binding energy from the valence edge of GaN, eV": {"HSE06": 529.62, "r²SCAN": 530.25, "PBEsol": 530.56}, "standard_deviation_of_their_initial_state_shifts_in_PBEsol_eV": 0.16, "slope_of_the_layer's_initial_state_shifts_along_z_in_PBEsol_eV_per_nm": 0.08, "part of the line that is screening by the other layers, in the continuum model, eV": -0.13}], "the_same_atoms_in_the_clean_stack": [{"atom": "Si180", "place": "3.7 Å into the amorphous SiO₂ from interface 1", "bonds_angstrom": {"O214": 1.61, "O225": 1.622, "O262": 1.622, "O233": 1.642}, "iao_charge": 1.82, "Si 2p shift, eV": {"HSE06": 0.02, "r²SCAN": 0.0, "PBEsol": -0.02}, "parts_of_PBEsol's_shift_eV": {"initial_state": 0.09, "final_state": -0.11}}, {"atom": "Si182", "place": "4.0 Å into the amorphous SiO₂ from interface 1", "bonds_angstrom": {"O260": 1.606, "O239": 1.616, "O254": 1.626, "O233": 1.642}, "iao_charge": 1.83, "Si 2p shift, eV": {"HSE06": 0.0, "r²SCAN": -0.01, "PBEsol": -0.02}, "parts_of_PBEsol's_shift_eV": {"initial_state": 0.07, "final_state": -0.09}}, {"atom": "O235", "place": "4.4 Å into the amorphous SiO₂ from interface 1", "bonds_angstrom": {"Si207": 1.622, "Si203": 1.633}, "bond_angles_degrees": [130], "iao_charge": -0.92, "O 1s shift, eV": {"HSE06": -0.12, "r²SCAN": -0.13, "PBEsol": -0.14}, "parts_of_PBEsol's_shift_eV": {"initial_state": -0.05, "final_state": -0.09}}], "with_the_defect": [{"charge": "+2", "net_spin_moment_mu_B": 0, "Fermi levels at which our DFT code's HSE06 has it lowest of the charges that stayed at the defect, in eV over the valence edge of GaN where that layer comes nearest, in a gap of 3.21 eV": [0.0, 2.37], "place": "3.6 Å into the amorphous SiO₂ from interface 1", "new_bonds_angstrom": {"Si180–O245": 1.83, "Si182–O235": 1.82}, "broken_bonds_angstrom": {"Ga140–O151": 3.36, "Ga149–O152": 3.26}, "atoms_with_a_hole": [{"atom": "Si180", "which": "3.2 Å from the defect's centre", "place": "3.9 Å into the amorphous SiO₂ from interface 1", "bonds_angstrom": {"O214": 1.594, "O262": 1.598, "O225": 1.638, "O245": 1.832}, "iao_charge": 1.84, "Si 2p shift, eV": {"HSE06": 2.14, "r²SCAN": 2.06, "PBEsol": 1.92}, "parts_of_PBEsol's_shift_eV": {"initial_state": 2.13, "final_state": -0.21}, "change_eV": {"HSE06": 2.13, "r²SCAN": 2.05, "PBEsol": 1.94}, "parts_of_PBEsol's_change_eV": {"initial_state": 2.04, "final_state": -0.1}, "size_check_eV": 0.0}, {"atom": "Si182", "which": "2.8 Å from the defect's centre", "place": "4.0 Å into the amorphous SiO₂ from interface 1", "bonds_angstrom": {"O260": 1.571, "O239": 1.594, "O254": 1.641, "O235": 1.818}, "iao_charge": 1.84, "Si 2p shift, eV": {"HSE06": 2.0, "r²SCAN": 1.92, "PBEsol": 1.82}, "parts_of_PBEsol's_shift_eV": {"initial_state": 1.99, "final_state": -0.17}, "change_eV": {"HSE06": 2.0, "r²SCAN": 1.93, "PBEsol": 1.84}, "parts_of_PBEsol's_change_eV": {"initial_state": 1.92, "final_state": -0.08}, "size_check_eV": 0.05}, {"atom": "O235", "which": "4.6 Å from the defect's centre", "place": "4.4 Å into the amorphous SiO₂ from interface 1", "bonds_angstrom": {"Si203": 1.748, "Si207": 1.779, "Si182": 1.818}, "bond_angles_degrees": [85, 124, 132], "iao_charge": -0.84, "O 1s shift, eV": {"HSE06": 2.88, "r²SCAN": 2.8, "PBEsol": 2.68}, "parts_of_PBEsol's_shift_eV": {"initial_state": 3.13, "final_state": -0.45}, "change_eV": {"HSE06": 3.0, "r²SCAN": 2.93, "PBEsol": 2.82}, "parts_of_PBEsol's_change_eV": {"initial_state": 3.17, "final_state": -0.35}, "size_check_eV": 0.06}], "near_atoms_angstrom": {"O232": [-0.58, 0.49, 2.19], "O250": [-2.4, 0.62, 0.25], "Si184": [-1.95, -0.15, 1.59], "O247": [0.84, -0.27, -2.44], "O239": [2.02, 0.75, 1.65], "O242": [2.24, -1.47, -0.54], "O262": [-1.75, -1.76, 1.24], "Si182": [2.09, 1.83, 0.47], "Si201": [2.24, -0.31, -1.68], "O260": [2.43, 1.18, -0.92], "Si177": [0.92, 0.17, 2.72], "O254": [0.87, 2.9, 0.72], "Si180": [-1.18, -2.92, 0.3], "O256": [1.03, -1.43, 2.73], "O225": [-1.67, -2.63, -1.24], "O214": [0.29, -3.26, 0.81], "O229": [-2.58, 0.44, -2.39], "O235": [3.16, 3.25, 0.86]}, "PBEsol's initial-state changes of the near atoms' lines, with no hole, eV": {"O232 1s": 1.06, "O250 1s": 0.88, "Si184 2p": 1.15, "O247 1s": 0.81, "O239 1s": 1.69, "O242 1s": 0.73, "O262 1s": 1.72, "Si182 2p": 1.92, "Si201 2p": 0.76, "O260 1s": 1.61, "Si177 2p": 1.34, "O254 1s": 1.53, "Si180 2p": 2.04, "O256 1s": 1.13, "O225 1s": 1.26, "O214 1s": 1.78, "O229 1s": 0.57}}, {"charge": "0", "net_spin_moment_mu_B": 0, "Fermi levels at which our DFT code's HSE06 has it lowest of the charges that stayed at the defect, in eV over the valence edge of GaN where that layer comes nearest, in a gap of 3.21 eV": [2.38, 3.21], "place": "3.6 Å into the amorphous SiO₂ from interface 1", "atoms_with_a_hole": [{"atom": "Si180", "which": "1.4 Å from the defect's centre", "place": "3.6 Å into the amorphous SiO₂ from interface 1", "bonds_angstrom": {"O214": 1.626, "O262": 1.64, "O225": 1.646}, "bond_angles_degrees": [101, 105, 105], "iao_charge": 1.37, "Si 2p shift, eV": {"HSE06": -0.82, "r²SCAN": -0.9, "PBEsol": -0.82}, "parts_of_PBEsol's_shift_eV": {"initial_state": -0.03, "final_state": -0.79}, "change_eV": {"HSE06": -0.84, "r²SCAN": -0.91, "PBEsol": -0.8}, "parts_of_PBEsol's_change_eV": {"initial_state": -0.12, "final_state": -0.68}, "size_check_eV": 0.01}, {"atom": "Si182", "which": "1.4 Å from the defect's centre", "place": "4.0 Å into the amorphous SiO₂ from interface 1", "bonds_angstrom": {"O260": 1.617, "O239": 1.634, "O254": 1.651}, "bond_angles_degrees": [101, 103, 106], "iao_charge": 1.38, "Si 2p shift, eV": {"HSE06": -0.9, "r²SCAN": -0.98, "PBEsol": -0.89}, "parts_of_PBEsol's_shift_eV": {"initial_state": -0.1, "final_state": -0.79}, "change_eV": {"HSE06": -0.9, "r²SCAN": -0.97, "PBEsol": -0.87}, "parts_of_PBEsol's_change_eV": {"initial_state": -0.17, "final_state": -0.7}, "size_check_eV": 0.02}, {"atom": "O235", "which": "5.0 Å from the defect's centre", "place": "4.4 Å into the amorphous SiO₂ from interface 1", "bonds_angstrom": {"Si207": 1.628, "Si203": 1.634}, "bond_angles_degrees": [130], "iao_charge": -0.92, "O 1s shift, eV": {"HSE06": -0.21, "r²SCAN": -0.22, "PBEsol": -0.23}, "parts_of_PBEsol's_shift_eV": {"initial_state": -0.1, "final_state": -0.13}, "change_eV": {"HSE06": -0.09, "r²SCAN": -0.09, "PBEsol": -0.09}, "parts_of_PBEsol's_change_eV": {"initial_state": -0.06, "final_state": -0.03}, "size_check_eV": 0.0}], "near_atoms_angstrom": {"Si182": [0.96, 0.93, 0.39], "Si180": [-0.46, -1.34, 0.06], "O260": [2.1, 0.93, -0.76], "O262": [-1.64, -1.31, 1.2], "O239": [1.7, 0.47, 1.78], "O214": [0.63, -2.41, 0.62], "O247": [0.79, -0.6, -2.46], "O225": [-1.23, -2.12, -1.17], "O254": [0.72, 2.54, 0.68], "O250": [-2.51, 0.99, 0.49], "Si184": [-2.07, 0.12, 1.81], "O232": [-0.74, 0.58, 2.67], "Si201": [2.22, -0.29, -1.8], "Si177": [0.78, 0.05, 3.04], "O242": [2.85, -1.59, -1.11], "O229": [-2.56, 0.57, -2.25], "Si195": [1.49, -2.63, 1.98], "O235": [3.07, 3.89, 0.79]}, "PBEsol's initial-state changes of the near atoms' lines, with no hole, eV": {"Si182 2p": -0.17, "Si180 2p": -0.12, "O260 1s": -0.03, "O262 1s": 0.0, "O239 1s": -0.04, "O214 1s": -0.09, "O247 1s": 0.19, "O225 1s": -0.21, "O254 1s": -0.19, "O250 1s": 0.14, "Si184 2p": 0.02, "O232 1s": 0.09, "Si201 2p": -0.02, "Si177 2p": 0.0, "O242 1s": 0.0, "O229 1s": 0.05, "Si195 2p": -0.02}}], "agreement_of_the_functionals_on_the_changes": {"margin": 0.1, "all methods": {"on_each_atom's_sign": {"agree": 5, "disagree": 0, "too_close_to_tell": 1}, "on_each_pair's_order": {"agree": 13, "disagree": 0, "too_close_to_tell": 2}}, "r²SCAN against HSE06": {"on_each_atom's_sign": {"agree": 5, "disagree": 0, "too_close_to_tell": 1}, "on_each_pair's_order": {"agree": 14, "disagree": 0, "too_close_to_tell": 1}, "mean_difference": -0.06, "mean_absolute_difference_as_percent_of_the_mean_size": 4.0, "mean_absolute_difference_in_changes_between_atoms_as_percent_of_their_mean_size": 1.3}, "PBEsol against HSE06": {"on_each_atom's_sign": {"agree": 5, "disagree": 0, "too_close_to_tell": 1}, "on_each_pair's_order": {"agree": 13, "disagree": 0, "too_close_to_tell": 2}, "mean_difference": -0.0767, "mean_absolute_difference_as_percent_of_the_mean_size": 6.7, "mean_absolute_difference_in_changes_between_atoms_as_percent_of_their_mean_size": 6.4}}, "median minutes for one hole on 32 CPUs, with each functional starting from the last one's orbitals": {"PBEsol": 6.6, "r²SCAN": 6.9, "HSE06": 53.1}, "run_times": ["single points of the ground state in VASP, in PBEsol, then r²SCAN, then HSE06, 3 runs (265 to 266 atoms): 4,218 to 7,759 s each on 32 vCPUs (Intel Xeon).", "single points with a core hole in VASP, in PBEsol, then r²SCAN, then HSE06, 15 runs (265 to 266 atoms): 2,601 to 5,820 s each on 32 vCPUs (AMD EPYC, Intel Xeon)."]}